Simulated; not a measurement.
{"formula": "GaP", "space_group": "F-43m", "property": "a dopant's or impurity's charge states, levels and formation energy", "of": {"defect": "interstitial Ni"}, "series": ["Guests between the atoms in GaP (F-43m)", "Ni between the atoms in different crystals"], "results": {"r²SCAN": {"method": {"name": "r²SCAN supercell at one k-point, searched from several starting structures in PBEsol, corrected for its size, and set against HSE06's band edges, with the energies of the states that are stable or nearly so from a larger supercell of 128 atoms", "program": "VASP 6.6.1 for the supercells and the alignment of the band edges, and our DFT code for the host's permittivities, gap in HSE06 and competing phases, with our own scripts for the search, the relaxations and the size correction", "known_error": "As it's run here, against 10 measured levels of interstitials (all in Si or Ge), this method was 0.08 eV off on average, or 7% of the gap (18% at worst), where guessing mid-gap is 27% off. Any that it didn't find in the gap (2) count as at its edge. That passed our mark. The tests of the method as it's run here weren't blind: the calculation, and our rules for which values count, were refined after results on those cases had been seen, though nothing was fitted to them. Formation energies were checked only for 8 interstitial 3d metals in Si, and were 0.43 eV (16%) from measured ones on average, and mostly too low.", "formation_energies": "They are VASP's, all raised by 0.02 eV, which is our DFT code's difference from it on single points at a charge of 0, each with its own elements. That is because VASP's PAW files here are lighter."}, "values": {"host_band_gap_in_HSE06_eV": 2.26, "stable_charges": [1, 0], "transition_levels": [{"charges": "+1/0", "above_valence_band_eV": 0.47, "below_conduction_band_eV": 1.79}], "formation_energy_with_fermi_level_at_valence_band_top_eV": {"+2": 1.56, "+1": 1.39, "0": 1.86, "-1": 4.49, "-2": 7.34}, "formation_energy_with_fermi_level_in_mid_gap_eV": 1.86, "growth_for_these_energies": {"favours_the_defect": "most", "chemical_potentials_from_elements_at_0_K_eV": {"Ni": -0.46}, "in_equilibrium_with": ["solid Ni₂Ga₃ from the Materials Project", "solid Ni₂P from Alexandria"]}, "unpaired_electrons": {"+1": 1, "0": 0}}, "bader_charges": {"method": "Bader's partition of r²SCAN's density in our DFT code, on VASP's structures and spins, in units of e. They are usually much smaller than formal charges.", "by_the_cell's_charge": {"+1": {"guest": 0.19, "nearest_neighbours": [{"element": "Ga", "count": 3, "mean_charge": 0.89, "in_the_perfect_crystal": 0.92}, {"element": "P", "count": 3, "mean_charge": -0.91, "in_the_perfect_crystal": -0.92}]}, "0": {"guest": 0.03, "nearest_neighbours": [{"element": "Ga", "count": 3, "mean_charge": 0.89, "in_the_perfect_crystal": 0.92}, {"element": "P", "count": 3, "mean_charge": -0.93, "in_the_perfect_crystal": -0.92}]}}}, "second_code": {"method": "Our DFT code repeated the stable states in r²SCAN as single points on VASP's structures and spins, with its own PAW files and its own energies of the elements. It then searched each for a lower electronic state, with the spin free and the atoms held. The structures, the band edges, any change in a larger supercell and any hydrogen-like estimate are taken from the first calculation, so those aren't checked.", "levels_above_valence_band": {"(+1/0)": {"VASP_eV": 0.47, "dft_eV": 0.49, "difference_as_percent_of_the_gap": 0.9}}, "formation_energy_from_the_elements_in_mid_gap": {"VASP_eV": 1.38, "dft_eV": 1.4, "difference_as_percent": 1.4}, "search_by_charge": {"+1": "It found no state more than 0.05 eV lower.", "0": "It found no state more than 0.05 eV lower."}}, "g0w0": {"method": "Our DFT code ran G₀W₀ from r²SCAN, without spin–orbit coupling, on the host's own cell, with a k-mesh of 4×4×4, and on the defect's closed shells, with the supercell's 54 sites and one k-point. A closed shell's quasiparticle gives the level with the atoms held, and our own code corrects that for the cell's size, taking its charge as a point. VASP's energy of the relaxation that follows is added where an electron leaves, and subtracted where one arrives. A level that takes several electrons at once is the mean of its steps. These levels weren't converged in the cell's size or checked against measurements, and a d or f level can depend strongly on the functional from which G₀W₀ starts.", "host's_gap_eV": 2.4, "levels": {"(+1/0)": {"r²SCAN's_level_as_percent_of_HSE06's_gap": 21, "G₀W₀'s_level_above_its_valence_band_eV": 0.59, "as_percent_of_its_gap": 25, "steps": [{"from_charge": 0, "to_charge": 1, "G₀W₀'s_level_with_the_atoms_held_eV": 0.44, "r²SCAN's_relaxation_energy_eV": 0.18, "change_in_a_larger_supercell_eV": -0.03}]}}}}, "HSE06": {"method": {"name": "HSE06 supercell at one k-point, with the atoms relaxed from where r²SCAN left them after a search in PBEsol, and also from where the other hybrid did, and corrected for its size, with r²SCAN's changes of energy in a larger supercell of 128 atoms", "program": "Our DFT code, after the semilocal runs in VASP 6.6.1, with our own scripts for the search, the relaxations and the size correction", "known_error": "As it's run here, against 9 measured levels of interstitials (all in Si or Ge), this method was 0.13 eV off on average, or 12% of the gap (28% at worst), where guessing mid-gap is 26% off. Any that it didn't find in the gap (2) count as at its edge. That missed our pass mark, since it lacked over a fifth of the levels. It gave no value for 1 more. The tests of the method as it's run here weren't blind: the calculation, and our rules for which values count, were refined after results on those cases had been seen, though nothing was fitted to them."}, "values": {"host_band_gap_eV": 2.26, "stable_charges": [1, 0], "transition_levels": [{"charges": "+1/0", "above_valence_band_eV": 0.73, "below_conduction_band_eV": 1.53}], "capture_of_a_carrier": {"charge_before": 1, "captures": "electron", "zero_phonon_line_eV": 1.53, "relaxation_energy_eV": 0.2, "mean_phonon_energy_meV": 28, "huang_rhys_factor": 7.1, "classical_barrier_to_nonradiative_capture_eV": 2.18, "emission_peak_if_radiative_eV": 1.33, "emission_width_at_300_K_eV": 0.25}}}, "DD-RSH-CAM": {"method": {"name": "DD-RSH-CAM supercell at one k-point, with the atoms relaxed from where r²SCAN left them after a search in PBEsol, and also from where the other hybrid did, and corrected for its size, with r²SCAN's changes of energy in a larger supercell of 128 atoms", "program": "Our DFT code, after the semilocal runs in VASP 6.6.1, with our own scripts for the search, the relaxations and the size correction", "known_error": "As it's run here, against 9 measured levels of interstitials (all in Si or Ge), this method was 0.23 eV off on average, or 20% of the gap (54% at worst), and mostly too high, where guessing mid-gap is 26% off. Any that it didn't find in the gap (2) count as at its edge. That missed our pass mark, since it lacked over a fifth of the levels. It gave no value for 1 more. The tests of the method as it's run here weren't blind: the calculation, and our rules for which values count, were refined after results on those cases had been seen, though nothing was fitted to them."}, "values": {"host_band_gap_eV": 2.31, "stable_charges": [2, 1, 0], "transition_levels": [{"charges": "+2/+1", "above_valence_band_eV": 0.33, "below_conduction_band_eV": 1.98}, {"charges": "+1/0", "above_valence_band_eV": 2.21, "below_conduction_band_eV": 0.1}], "capture_of_a_carrier": {"charge_before": 2, "captures": "electron", "zero_phonon_line_eV": 1.98, "relaxation_energy_eV": 0.17, "mean_phonon_energy_meV": 30, "huang_rhys_factor": 5.6, "classical_barrier_to_nonradiative_capture_eV": 4.9, "emission_peak_if_radiative_eV": 1.81, "emission_width_at_300_K_eV": 0.23}}}}, "formation_energy_from_the_elements_in_mid_gap": {"about": "The guest comes from its element at 0 K, and any atom that it replaces returns to its own, so no compound limits their chemical potentials. The Fermi level is in the middle of HSE06's gap, and each method has its own lowest charge there. The elements have r²SCAN's structures and magnetic orders in each method, but for weak moments and moves worth under 0.05 eV, and any change that r²SCAN found in a larger supercell is added in each. Unless it's noted otherwise, the r²SCAN and rev-vdW-DF2 values are VASP's, shifted by our DFT code's difference from it on single points in r²SCAN. The HSE06 value comes from the same code and supercells as its levels, with no dispersion forces. The rev-vdW-DF2 value comes from single points in VASP on r²SCAN's structures and spins, at each charge within 0.5 eV of the lowest in r²SCAN. HSE06's and rev-vdW-DF2's formation energies haven't been checked against measurements. HSE06's value rests on elemental Ni, and a hybrid is poorly suited to a magnetic metal.", "r²SCAN": {"program": "VASP, shifted towards our DFT code", "charge": 0, "energy_eV": 1.4}, "HSE06": {"program": "our DFT code", "charge": 0, "energy_eV": 1.21, "by_charge_with_fermi_level_at_valence_band_top_eV": {"+1": 0.48, "0": 1.21}}, "rev-vdW-DF2": {"program": "VASP, shifted towards our DFT code", "charge": 0, "energy_eV": 1.33}, "agreement": {"on_the_sign": "they agree", "spread_eV": 0.19, "spread_as_percent_of_the_mean_size": 14}}, "explaining_quantities": {"about": "These are for the first supercell, and the charges that came out stable, except those whose energy is only an estimate. Each functional relaxes from the last one's structure, and stops once it's predicted to gain under 8 meV more (16 in r²SCAN, after its first step), so distances may be a few hundredths of an Å off its own minimum, or still the last one's. One k-point can split bonds that should be equal, by as much as 6% for a soft centre in a narrow gap, and so a splitting of that size doesn't show a real distortion. A guest's move off its site may be false too. Orbitals are Kohn–Sham ones at the supercell's one k-point, which misses the band edges, and count from that functional's own valence-band top with no correction for the cell's charge, so they aren't transition levels. The nearest atoms needn't all be bonded.", "host_band_edges_on_r²SCAN's_structure_with_the_mean_potentials_aligned": {"r²SCAN": {"valence_band_top_eV": 0.0, "conduction_band_bottom_eV": 1.85}, "HSE06": {"valence_band_top_eV": -0.25, "conduction_band_bottom_eV": 2.01}}, "host_static_permittivity_in_r²SCAN_principal_values": [11.4, 11.4, 11.4], "r²SCAN": {"moments_and_shares": "within VASP's atomic spheres", "by_charge": {"+1": {"no_atom_moved_in_this_functional": true, "nearest_atoms_Å": {"P": [2.23, 2.27, 2.28], "Ga": [2.49, 2.5, 2.52]}, "largest_move_of_a_host_atom_Å": 0.09, "the_cell's_moment_μB": 1, "moment_on_the_guest_μB": 0.46, "highest_filled_orbital": {"eV": 0.0, "percent_on_the_guest": 14}, "lowest_empty_orbital": {"eV": 0.54, "percent_on_the_guest": 52}}, "0": {"no_atom_moved_in_this_functional": true, "nearest_atoms_Å": {"P": [2.24, 2.25, 2.28], "Ga": [2.42, 2.45, 2.47]}, "largest_move_of_a_host_atom_Å": 0.06, "the_cell's_moment_μB": 0, "highest_filled_orbital": {"eV": 0.3, "percent_on_the_guest": 54}, "lowest_empty_orbital": {"eV": 2.13, "percent_on_the_guest": 13}}}}, "HSE06": {"moments_and_shares": "Hirshfeld's and Voronoi's, in our DFT code", "by_charge": {"+1": {"nearest_atoms_Å": {"P": [2.25, 2.29, 2.3], "Ga": [2.52, 2.54, 2.54]}, "largest_move_of_a_host_atom_Å": 0.11, "the_cell's_moment_μB": 1, "moment_on_the_guest_μB": 0.74, "highest_filled_orbital": {"eV": -0.12, "percent_on_the_guest": 3}, "lowest_empty_orbital": {"eV": 1.77, "percent_on_the_guest": 47}}, "0": {"no_atom_moved_in_this_functional": true, "nearest_atoms_Å": {"P": [2.24, 2.25, 2.28], "Ga": [2.42, 2.45, 2.47]}, "largest_move_of_a_host_atom_Å": 0.06, "the_cell's_moment_μB": 0, "highest_filled_orbital": {"eV": 0.17, "percent_on_the_guest": 29}, "lowest_empty_orbital": {"eV": 2.6, "percent_on_the_guest": 6}}}}, "DD-RSH-CAM": {"moments_and_shares": "Hirshfeld's and Voronoi's, in our DFT code", "by_charge": {"+2": {"nearest_atoms_Å": {"P": [2.38, 2.38, 2.4, 2.41], "Ga": [2.82, 2.84, 2.85, 2.85, 2.85, 2.86]}, "largest_move_of_a_host_atom_Å": 0.13, "the_cell's_moment_μB": 2, "moment_on_the_guest_μB": 1.73, "highest_filled_orbital": {"eV": -0.25, "percent_on_the_guest": 0}, "lowest_empty_orbital": {"eV": 2.0, "percent_on_the_guest": 44}}, "+1": {"nearest_atoms_Å": {"P": [2.37, 2.4, 2.41, 2.42], "Ga": [2.77, 2.77, 2.77, 2.79, 2.8, 2.83]}, "largest_move_of_a_host_atom_Å": 0.08, "the_cell's_moment_μB": 1, "moment_on_the_guest_μB": 0.97, "highest_filled_orbital": {"eV": -0.18, "percent_on_the_guest": 1}, "lowest_empty_orbital": {"eV": 2.57, "percent_on_the_guest": 9}}, "0": {"nearest_atoms_Å": {"P": [2.25, 2.26, 2.28], "Ga": [2.42, 2.45, 2.46]}, "largest_move_of_a_host_atom_Å": 0.06, "the_cell's_moment_μB": 0, "highest_filled_orbital": {"eV": 0.08, "percent_on_the_guest": 23}, "lowest_empty_orbital": {"eV": 2.69, "percent_on_the_guest": 4}}}}}, "structure": {"host": {"relaxed_in": "r²SCAN", "relaxed_by": "our DFT code", "cell": {"a": 5.452}, "sites": [["Ga", "4a", 0, 0, 0], ["P", "4c", 0.25, 0.25, 0.25]], "starting_structure": "a measured one from the Crystallography Open Database"}, "defect_in_r²SCAN": {"supercell_vectors_Å": [[-8.178, 0.0, 8.178], [0.0, 8.178, 8.178], [-8.178, 8.178, 0.0]], "the_16_nearest_atoms_from_the_guest_by_charge_Å": {"+1": [["P", -1.01, -1.73, -1.0], ["P", 1.75, 1.01, -1.03], ["P", -1.04, 1.0, 1.76], ["Ga", 0.33, 2.45, 0.34], ["Ga", 0.36, -0.3, -2.46], ["Ga", -2.47, -0.31, 0.36], ["P", 1.67, -1.68, 1.69], ["Ga", 3.1, -0.34, 0.35], ["Ga", 0.34, -3.11, 0.35], ["Ga", 0.34, -0.35, 3.12], ["P", -1.04, 3.75, -1.03], ["P", -1.04, 1.03, -3.76], ["P", -3.77, 1.03, -1.03], ["Ga", -2.39, 2.38, -2.38], ["P", 1.71, 3.73, 1.71], ["P", 1.71, -1.73, -3.75]], "0": [["P", 0.98, -0.94, 1.79], ["P", -1.8, -0.93, -0.98], ["P", 0.96, 1.81, -0.98], ["Ga", -0.4, -2.36, 0.38], ["Ga", 2.39, 0.42, 0.38], ["Ga", -0.4, 0.42, -2.4], ["P", -1.75, 1.78, 1.74], ["Ga", -0.39, 0.43, 3.13], ["Ga", -3.14, 0.43, 0.38], ["Ga", -0.4, 3.17, 0.38], ["P", 0.97, -3.68, -0.98], ["P", 3.71, -0.94, -0.98], ["P", 0.97, -0.94, -3.72], ["Ga", 2.32, -2.29, -2.33], ["P", -1.77, -3.66, 1.76], ["P", 3.69, 1.8, 1.76]]}}}, "notes": {"on all the methods": ["Charges from +4 to −2 were calculated, in a supercell of 54 atoms whose images lie 11.6 Å apart. There, at one mean-value k-point, away from Γ, VASP relaxed 87 defect structures with PBEsol, and then, with r²SCAN, the best at each charge that the defect held. A relaxation stops, often at its first step in the second functional, once it is predicted to gain under 4 meV more in the first or 8 meV in the second (16 after its first step), and that gain is counted. One that runs out of steps may have up to 50 meV left. The size correction (after Kumagai and Oba) uses a static permittivity of 11.4. Of the structures in PBEsol, 40 began from random places, at charges of +2, +1, 0 and −1. Where PBEsol left other forms near the best there, the lowest few were relaxed in r²SCAN too. Last, eight in PBEsol began from the best structure of a nearby charge. That stage, with its finds carried to nearby charges, lowered the first supercell's own state by 0.07 eV at +1. Since the first supercell's size can decide between close structures, two more of them, at charges of +1 and 0, were relaxed in r²SCAN in a larger one too. No clearly lower state came of that.", "Only its likeliest places and some random ones were calculated, so a lower one may have been missed.", "A guest that takes a host atom's site, and leaves that atom between the others, can count as this defect too, but the search often misses such forms. The values aren't compared with those of the two as separate defects, which may cost less.", "Only the nearest neighbours are listed, so longer bonds may be left out.", "Every value leaves out spin–orbit coupling, which in r²SCAN narrows the host's gap by 0.03 eV (1%).", "The host was relaxed with its symmetry kept. On a coarser k-mesh that both codes took, VASP's gap with the supercell's PAW files differs from our DFT code's in HSE06 by +0.000 eV (+0.0%), and in DD-RSH-CAM by +0.011 eV (+0.5%).", "DD-RSH-CAM's share of exact exchange comes from the electronic permittivity in r²SCAN, and wasn't made self-consistent. Fitted to the screening in the random-phase approximation on r²SCAN's bands, its inverse range is 1.25 Å⁻¹.", "The search can still miss a lower structure. In 91 settled defects of a random sample, twelve further random starting structures at each charge that they held lowered the least energy at some Fermi level by over 0.1 eV in 11, in r²SCAN's first supercell. The median of those falls was 0.4 eV (17% of the gap), and the largest 1.9 eV. Counting unstable charges too, 27 of 424 states fell by over 0.1 eV. This record's values include no such further random structures.", "At a charge of +1, the stage with random starts replaced the search's earlier state, for a gain of under 0.5 eV. That earlier state may not have gone on to any larger supercell or hybrid, where it could be the lower. ", "To scale any error here, 0.1 eV is 4.4% of this crystal's gap in HSE06. The tests and other runs of ours that the methods' notes cite mostly used earlier builds of the programs."], "on r²SCAN": ["Aligned by the mean electrostatic potential, HSE06's valence-band top lies 0.25 eV below r²SCAN's, and its conduction-band bottom 0.16 eV above r²SCAN's, whose gap is 1.85 eV with the supercell's settings. Unless it is said below, a deep level stays put while those edges move, so its depth changes by that edge's shift.", "With r²SCAN, VASP also relaxed the states that are stable or nearly so in a larger supercell, of 128 atoms whose images lie 15.4 Å apart, and corrected them likewise. That changed their energies by −0.01 eV at +2, +0.06 eV at +1 and +0.04 eV at 0. The results include those changes, while the structures and the relaxation that follows a capture are the first cell's. Any other charge takes the change of the nearest one that was repeated. Counting from the valence-band top, the first cell alone gave (+1/0) at 0.50 eV.", "No negative state was found to be stable in the gap (though the crossing (0/−1) lies only 0.37 eV inside the conduction band).", "At a charge of +1, with one unpaired electron and 57% of the atoms' spin on one Ni, it has 3 P at 2.23 to 2.28 Å and 3 Ga at 2.49 to 2.52 Å. At a charge of 0, it has 3 P at 2.24 to 2.28 Å and 3 Ga at 2.42 to 2.47 Å.", "From its element at 0 K, whatever else that would form, it costs 0.46 eV less.", "Of that relaxation, 0.03 eV is the correction for the cell's size, mostly for the ions' polarisation beyond it. The motion and its forces are only those within the cell. By the forces that set off that motion, the phonons' mean energy is 31 meV, and so the Huang–Rhys factor is 3.8. That makes the band 0.14 eV wide at half its height in the cold, and 0.20 eV at 300 K. The two states' parabolas cross 5.8 eV up, which is the classical barrier to capture without light. Any error in HSE06's gap passes into these energies. The two charges' structures weren't found in matching places and orientations, and copies that are alike in the crystal can differ in energy in this supercell at its one k-point. So the final state was relaxed again from its copy nearest the initial structure, and ended 0.14 eV higher. The forces lead towards that copy, so the relaxation and distance above are to it. Stiff modes rule the phonons' mean energy, so the Huang–Rhys factor is a lower bound. This isn't the light of a transition within Ni's own d or f shells, which wasn't calculated. In our tests of an earlier version of this method in GaN, emission peaks were 0.15 to 0.9 eV too low, or 4 to 26% of its gap.", "Where Ni has a partly filled d or f shell, its levels are less sure, since r²SCAN misplaces such a shell.", "These numbers aren't settled, and are only for information. With the Fermi level at the valence-band top, the formation energy came out at 3.92 eV at a charge of +4.", "With the Fermi level at the valence-band top, the formation energy is 2.50 eV at a charge of +3. By these runs that charge is never stable, and in a larger cell the defect may not keep it.", "At a charge of −1, where it isn't stable, the last carriers may be the band's own, which only so small a cell holds near the defect.", "The chemical potentials rest on energies at 0 K in r²SCAN, by our DFT code, of the elements, the host and any competing phases, each relaxed within its symmetry and searched for lower magnetic states in small cells. Those phases were picked from lists of known and predicted crystals by earlier calculations and learned potentials' estimates, so one may have been missed. Unmeasured cells that seem to be only the host with a little of the guest weren't counted."], "on HSE06": ["Our DFT code then relaxed the perfect cell and nine of the defect's structures in HSE06, on the same lattice. The perfect cell's atoms hardly moved. The valence-band top is the perfect cell's highest level, moved by HSE06's step from its k-point to the true top, and the gap of 2.3 eV is HSE06's by our DFT code.", "At each structure's end our DFT code searched for a lower electronic state, with the net spin free. The atoms were held in that search, so it can miss a state that is lower only once they have moved. At a charge of +4 it found a state 0.29 eV lower, with a net moment of 2.0 μB, which isn't counted, since a carrier is in a band or a wide orbital there, which gains too much by exchange with itself in so small a cell.", "At a charge of +1 the defect was also relaxed from the structure and spin that it has in DD-RSH-CAM, which gave no clearly lower state that it holds tightly.", "With r²SCAN, VASP also relaxed the states that are stable or nearly so in a larger supercell, of 128 atoms whose images lie 15.4 Å apart, and corrected them likewise. That changed their energies by −0.01 eV at +2, +0.06 eV at +1 and +0.04 eV at 0. HSE06 wasn't run in that cell, and its energies at those charges are given the same changes. Any other charge takes the change of the nearest one that was repeated.", "As the Fermi level rises through the gap, the defect's charge goes from +1 to 0. (+1/0) lies 0.73 eV above the valence-band top and 1.53 eV below the conduction-band bottom. No negative state was found to be stable in the gap (though the crossing (0/−1) lies only 0.32 eV inside the conduction band).", "Counting from the valence-band top, the study from r²SCAN's energies, in the same gap, has (+1/0) at 0.47 eV.", "At a charge of +1, with one unpaired electron and 74% of the atoms' spin on one Ni, it has 3 P at 2.25 to 2.30 Å and 3 Ga at 2.52 to 2.54 Å. At a charge of 0, it has 3 P at 2.24 to 2.28 Å and 3 Ga at 2.42 to 2.47 Å.", "In HSE06 some of the charge is in a band at a charge of +3, so that state is left out.", "The defect's own relaxation in HSE06 gained 0.02 eV at +4, 0.06 eV at +2, 0.04 eV at +1, 0.00 eV at 0, 0.01 eV at −1 and 0.01 eV at −2.", "At a charge of +1 the defect can capture an electron from the conduction-band bottom, which frees 1.53 eV. The atoms then move, by 1.7 amu^½ Å in mass-weighted distance, and give 0.20 eV to phonons, so the emission peaks at 1.33 eV. Of that relaxation, 0.04 eV is the correction for the cell's size, mostly for the ions' polarisation beyond it. The motion and its forces are only those within the cell. By the forces that set off that motion, the phonons' mean energy is 28 meV, and so the Huang–Rhys factor is 7.1. That makes the band 0.18 eV wide at half its height in the cold, and 0.25 eV at 300 K. The two states' parabolas cross 2.2 eV up, which is the classical barrier to capture without light. Any error in HSE06's gap passes into these energies. The two charges' structures weren't found in matching places and orientations, and copies that are alike in the crystal can differ in energy in this supercell at its one k-point. So the final state was relaxed again from its copy nearest the initial structure, and ended 0.12 eV higher. The forces lead towards that copy, so the relaxation and distance above are to it. Stiff modes rule the phonons' mean energy, so the Huang–Rhys factor is a lower bound. This isn't the light of a transition within Ni's own d or f shells, which wasn't calculated. This hybrid's light, as it's calculated here, wasn't checked against measurement.", "Where Ni has a partly filled d or f shell, its levels are less sure, since its starting structures and spins come from semilocal functionals, and a hybrid too can misplace such a shell."], "on DD-RSH-CAM": ["Our DFT code then relaxed the perfect cell and nine of the defect's structures in DD-RSH-CAM, on the same lattice. The perfect cell's atoms hardly moved. The valence-band top is the perfect cell's highest level, moved by DD-RSH-CAM's step from its k-point to the true top, and the gap of 2.3 eV is DD-RSH-CAM's by our DFT code. DD-RSH-CAM's share of exact exchange falls from 100% at short range to 11% at long range, which is the inverse of the crystal's electronic permittivity, and is half way between at 0.4 Å.", "At each structure's end our DFT code searched for a lower electronic state, with the net spin free. The atoms were held in that search, so it can miss a state that is lower only once they have moved. For the states that count it found none more than 0.03 eV lower.", "At a charge of +1 the defect was also relaxed from the structure and spin that it has in HSE06, which gave no clearly lower state that it holds tightly.", "With r²SCAN, VASP also relaxed the states that are stable or nearly so in a larger supercell, of 128 atoms whose images lie 15.4 Å apart, and corrected them likewise. That changed their energies by −0.01 eV at +2, +0.06 eV at +1 and +0.04 eV at 0. DD-RSH-CAM wasn't run in that cell, and its energies at those charges are given the same changes. Any other charge takes the change of the nearest one that was repeated.", "As the Fermi level rises through the gap, the defect's charge goes from +2 to +1, then 0. (+2/+1) lies 0.33 eV above the valence-band top and 1.98 eV below the conduction-band bottom. (+1/0) lies 2.21 eV above the valence-band top and 0.10 eV below the conduction-band bottom. No negative state was found to be stable in the gap (though the crossing (0/−1) lies only 0.28 eV inside the conduction band).", "Counting from the valence-band top, the study from r²SCAN's energies, in HSE06's gap of 2.3 eV, has (+1/0) at 0.47 eV.", "At a charge of +2, with two unpaired electrons and 86% of the atoms' spin on one Ni, it has 4 P at 2.38 to 2.41 Å and 6 Ga at 2.82 to 2.86 Å. At a charge of +1, with one unpaired electron and 95% of the atoms' spin on one Ni, it has 4 P at 2.37 to 2.42 Å and 6 Ga at 2.77 to 2.83 Å. At a charge of 0, it has 3 P at 2.25 to 2.28 Å and 3 Ga at 2.42 to 2.46 Å.", "In DD-RSH-CAM some of the charge is in a band at a charge of +4 and +3, so those are left out.", "The defect's own relaxation in DD-RSH-CAM gained 0.20 eV at +2, 0.31 eV at +1, 0.01 eV at 0, 0.01 eV at −1 and 0.02 eV at −2.", "At a charge of +2 the defect can capture an electron from the conduction-band bottom, which frees 1.98 eV. The atoms then move, by 1.5 amu^½ Å in mass-weighted distance, and give 0.17 eV to phonons, so the emission peaks at 1.81 eV. Of that relaxation, 0.03 eV is the correction for the cell's size, mostly for the ions' polarisation beyond it. The motion and its forces are only those within the cell. By the forces that set off that motion, the phonons' mean energy is 30 meV, and so the Huang–Rhys factor is 5.6. That makes the band 0.17 eV wide at half its height in the cold, and 0.23 eV at 300 K. The two states' parabolas cross 4.9 eV up, which is the classical barrier to capture without light. Any error in DD-RSH-CAM's gap passes into these energies. Stiff modes rule the phonons' mean energy, so the Huang–Rhys factor is a lower bound. This isn't the light of a transition within Ni's own d or f shells, which wasn't calculated. This hybrid's light, as it's calculated here, wasn't checked against measurement.", "Where Ni has a partly filled d or f shell, its levels are less sure, since its starting structures and spins come from semilocal functionals, and a hybrid too can misplace such a shell."]}, "run_times": ["HSE06 single point, with a search for lower states, in our DFT code (54 atoms): 12 s on one H200.", "HSE06 relaxation, with a search for lower states, in our DFT code (54 atoms): 13 s on one H200.", "HSE06 band edges of the host in our DFT code (2 atoms): 6 s on 16 vCPUs (AMD EPYC).", "HSE06 relaxation, with a search for lower states, in our DFT code, 10 runs (55 atoms): 424 to 4,264 s each on 8 vCPUs (AMD EPYC, Intel Xeon).", "DD-RSH-CAM single point, with a search for lower states, in our DFT code (54 atoms): 22 s on one H200.", "DD-RSH-CAM relaxation, with a search for lower states, in our DFT code (54 atoms): 11 s on one H200.", "DD-RSH-CAM band edges of the host in our DFT code (2 atoms): 7 s on 16 vCPUs (AMD EPYC).", "DD-RSH-CAM relaxation, with a search for lower states, in our DFT code, 9 runs (55 atoms): 1,111 to 16,401 s each on 8 vCPUs (AMD EPYC, Intel Xeon).", "HSE06 single point, with a search for lower states, in our DFT code (55 atoms): 144 s on 8 vCPUs (Intel Xeon).", "DD-RSH-CAM single point, with a search for lower states, in our DFT code (55 atoms): 5,865 s on 8 vCPUs (Intel Xeon).", "HSE06 single point of a reference in our DFT code (1 atoms): 94 s on 8 vCPUs (AMD EPYC).", "r²SCAN single point, with a search for lower states, in our DFT code, 3 runs (54 to 55 atoms): 51 to 116 s each on 8 vCPUs (AMD EPYC, Intel Xeon).", "r²SCAN single point of a reference in our DFT code (1 atoms): 4 s on 8 vCPUs (AMD EPYC).", "G₀W₀ of the host in our DFT code (2 atoms): 23 s on 16 vCPUs (Intel Xeon).", "G₀W₀ of a doped supercell in our DFT code (55 atoms): 173 s on 16 vCPUs (Intel Xeon)."]}